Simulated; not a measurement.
{"formula": "Mg7NiO8", "space_group": "P4/mmm", "property": "infrared spectrum", "method": {"name": "PBEsol+U (U = 6.2 eV on Ni), from the harmonic vibrations at Γ and the Born charges", "program": "dft", "known_error": "In our tests of r²SCAN on 200 measured infrared and Raman lines of 41 crystals, half of the frequencies were within 1.6% and nine in ten within 7%, soft ones worst, but no intensity was compared with a measurement; none of those tests was in PBEsol+U."}, "notes": ["By symmetry, the optical modes are 3A1g + B1g + 4Eg, seen in Raman spectra alone; 8A2u + 11Eu, seen in infrared spectra alone; and 3B2u, seen in neither.", "The lines are at their harmonic, transverse frequencies. Stability away from Γ wasn't calculated. Only some are described one by one, mostly the strongest. Intensities are areas, averaged over directions and for a mole of the formula as it's written. A relative one has the largest as 100, and is null where symmetry forbids the line. Brackets give the direction of the field that is absorbed. Only the main shares of the kinetic energy are given. A line with no motion named may still stretch bonds.", "The remaining notes are on the crystal's structure and ground state.", "In our tests on oxides of divalent Mn or Ni, the gap in r²SCAN with a U was mostly too narrow, by up to 1.8 eV.", "r²SCAN+U can choose the wrong magnetic order, or give one to a crystal that really has none."], "structure": {"cell": {"a": 4.203, "c": 8.398}, "sites": [["Mg", "1a", 0, 0, 0], ["Mg", "1b", 0, 0, 0.5], ["Mg", "1c", 0.5, 0.5, 0], ["Mg", "4i", 0, 0.5, 0.2512], ["Ni", "1d", 0.5, 0.5, 0.5], ["O", "2e", 0, 0.5, 0.5], ["O", "2f", 0, 0.5, 0], ["O", "2g", 0, 0, 0.2507], ["O", "2h", 0.5, 0.5, 0.2492]], "relaxed_in": "r²SCAN+U (U = 2.4 eV on Ni)", "starting_structure": "a calculated one, made by putting other elements into a structure from the Materials Project or the Crystallography Open Database and relaxing it with the learned potential PET-OMat"}, "values": {"infrared_active_lines": 19, "strongest_line_cm-1": 389, "its_intensity_km_per_mol": 5434, "total_intensity_km_per_mol": 9436, "highest_polar_longitudinal_frequency_cm-1": 681, "lines": [{"frequency_cm-1": 181, "symmetry": "Eu (⊥ c)", "relative_intensity": 0, "raman_active": false, "kinetic_energy": "Ni 52%, Mg 29%, O 19%"}, {"frequency_cm-1": 389, "symmetry": "Eu (⊥ c)", "relative_intensity": 100, "raman_active": false, "kinetic_energy": "O 58%, Mg 39%", "motion": "stretches Mg–O"}, {"frequency_cm-1": 393, "symmetry": "A2u (∥ c)", "relative_intensity": 48, "raman_active": false, "kinetic_energy": "O 52%, Mg 45%", "motion": "stretches Mg–O"}, {"frequency_cm-1": 406, "symmetry": "Eu (⊥ c)", "relative_intensity": 14, "raman_active": false, "kinetic_energy": "Mg 62%, O 35%"}, {"frequency_cm-1": 406, "symmetry": "A2u (∥ c)", "relative_intensity": 9, "raman_active": false, "kinetic_energy": "Mg 88%"}, {"frequency_cm-1": 605, "symmetry": "A1g", "relative_intensity": null, "raman_active": true, "kinetic_energy": "O 72%, Mg 28%"}], "all_absorbing_lines_cm-1": [181, 225, 252, 277, 304, 332, 339, 389, 393, 406, 406, 414, 432, 436, 443, 478, 526, 528, 582], "their_relative_intensities": [0, 0, 0, 0, 1, 0, 1, 100, 48, 14, 9, 1, 0, 0, 0, 0, 0, 0, 0]}, "ground_state": {"method": "r²SCAN+U", "program": "dft", "energy_above_hull_meV_per_atom": 1, "magnetic_order": "antiferromagnetic"}, "notes_on_the_results": {"notes": ["Perturbation theory here doesn't take r²SCAN+U with spin, so the crystal was relaxed again in PBEsol+U, with a U of 6.2 eV on Ni. These results are for that crystal, and the structure that is given is the one from which it began. The new cell is 0.4% larger, and its gap on the k-mesh is 3.80 eV.", "The Born charges, as means over directions and each element's atoms, are 2.00 for Mg, 1.95 for Ni and −1.99 for O."]}, "run_times": {"this_property": ["PBEsol+U single point (32 atoms, 32 k-points, spin-polarised): 26 s on 4 vCPUs (Intel Xeon).", "PBEsol+U single point (32 atoms, 147 k-points, spin-polarised): 13 s on 16 vCPUs (AMD EPYC).", "PBEsol+U relaxation (32 atoms, 32 k-points, spin-polarised, 4 steps): 16 s on 16 vCPUs (AMD EPYC).", "PBEsol+U single point with band energies, 2 runs (32 atoms, 147 k-points, spin-polarised): 14 s (bands at 26 k-points) and 17 s (bands at 41 k-points) on 16 vCPUs (AMD EPYC).", "PBEsol+U DFPT Γ-point phonons, permittivity and Born charges with their ground state (32 atoms, 32 k-points, 64-point k-mesh for the field's response in a reduced basis, spin-polarised): 16 min on 16 vCPUs (AMD EPYC).", "Together these used 4.5 vCPU-hours."]}}